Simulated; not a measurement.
{"title": "Sb₂(g) → Sb₂*, on GaAs(001)-β2(2×4)", "sort": "adsorption of a growth species", "process": "epitaxy on GaAs from the vapour, or its doping, pretreatment or contamination", "equation": "Sb₂(g) → Sb₂*", "surface": "GaAs(001)-β2(2×4): two As dimers on top and one in a trench. It is clean. In the equation, * marks a group on the surface.", "molecules": ["diantimony"], "series": [{"series": "adsorption of a growth species, as the reaction changes (crystal: GaAs; face: (001)-β2(2×4); cover: none)", "what_changes": "the reaction", "here": "Sb₂(g) → Sb₂*"}, {"series": "adsorption of a growth species, as the face changes (reaction: Sb₂(g) → Sb₂*; crystal: GaAs; cover: none)", "what_changes": "the face", "here": "(001)-β2(2×4)"}, {"series": "adsorption of a growth species, as the crystal changes (reaction: Sb₂(g) → Sb₂*; face: (001)-β2(2×4); cover: none)", "what_changes": "the crystal", "here": "GaAs"}], "method": {"slab": "The slab has 7 atomic layers, and was built at the bulk's r²SCAN+rVV10 lattice constants. Its lowest two layers are held, as is the underside's ending of H on three dangling bonds in four. The top's reconstruction and cover were chosen, and weren't tested against others. For this record DFT relaxed all but the 56 held atoms of the slab's 124 (Ga₄₄As₅₆H₂₄), in a periodic cell of 15.97 by 15.97 Å at 90° (2.55 nm²) that is 25 Å high.", "dft": "Plane-wave PAW DFT in our DFT code, with a cutoff of 510 eV (around which the plane waves fade out), the single k-point (0.25, 0.25), Gaussian smearing of 0.02 eV and a dipole correction. Each gas is one molecule in a box, at the same cutoff. Structures were converged on r²SCAN+rVV10's own forces, to 0.03 eV/Å unless a doubt says otherwise, by our optimiser, in which a learned potential only chooses the next point. Each energy is then a single point with a search for lower electronic states, magnetic ones included. The values in HSE06-D3(BJ), rev-vdW-DF2, RPBE and ωB97M-V are such single points on r²SCAN+rVV10's structures, and not those methods' own minima or saddles. RPBE has no dispersion term, so can put a state that dispersion binds, as it does a large adsorbed molecule, far too high.", "search": "Where a state's sites or forms were searched, that was done with the potential PET-MAD (PET-MAD-S 1.6, learned from r²SCAN without spin), with D3(BJ) added. DFT relaxed the lowest few, and its lowest is given, passing over any that were seen to have split or swapped atoms. A lower form may exist. Further starts, with the molecule across two opened dimers, were built by rule. The potential also began with the molecule inside the surface's bonds, and from the forms that like molecules took on like faces."}, "known_errors": ["This sort of step hasn't been checked against measurements. Where 17 of our saddles' energies from the gas were set against experiments, mostly for small molecules on silicon and metals, r²SCAN+rVV10 was off by 0.38 eV on average (70% of their mean size), and too low in 16. On the same structures the error was 0.30 eV (55%) in rev-vdW-DF2, 0.28 eV (51%) in RPBE.", "On our structures, mostly of non-metals, VASP's single points repeated 133 of r²SCAN+rVV10's barriers to 0.008 eV on average (1% of their mean size), and 159 reaction energies to 0.012 eV (1%). A finer k-mesh moved such values by under 0.01 eV on average (under 1%), and by 0.17 eV at most.", "Energies are electronic ones, extrapolated to no smearing, with no zero-point, thermal or entropy terms and no spin–orbit coupling. They hold for this slab and coverage, and the slab's size wasn't varied for this case."], "doubts": ["Some of these results are doubtful; see the notes after them."], "values": [{"quantity": "adsorption energy", "definition": "The energy with the molecule in the lowest place that was found, less that of the surface and the molecule apart, so it's negative where it binds. No path from the gas was calculated.", "eV": {"r²SCAN+rVV10": -2.9, "HSE06-D3(BJ)": -3.33, "rev-vdW-DF2": -2.47, "RPBE": -1.71, "ωB97M-V": -2.95}, "agreement": "The slab's 4 methods with dispersion agree on the sign, and span 0.86 eV, or 30% of r²SCAN+rVV10's value. RPBE, without dispersion, has the same sign as r²SCAN+rVV10."}], "notes": ["In ωB97M-V the atoms' moments differ much from r²SCAN+rVV10's in the state “Sb₂ in the gas”."], "states": {"about": "All of these are r²SCAN+rVV10's, unless a key names another method. An atom's number is its place in the cell, and a bonded neighbour is any atom within about 1.3 times the sum of the covalent radii, which at a saddle can be a mere contact. Bader's charges are left out where their basins were doubtful, and on a slab with covalent bonds between like atoms, where their signs can mislead. Löwdin's are on another scale, and are too positive by the electrons that their orbitals miss, as their mean shows. A slab's gap and edges are those of the whole thin slab at its k-points, surface states and underside included, so they aren't the material's own. Those points omit Γ, so they can overstate even the slab's gap, and serve only to compare states. Where a molecule has no bound empty level, its LUMO is a state of its box. The dipole is the whole cell's, and is positive where its positive end is on top.", "each": [{"state": "the surface", "formula": "Ga₄₄As₅₆H₂₄", "forms_relaxed_by_dft": 1, "loewdin_charges_e": {"mean of all atoms": 0.03}, "gap_eV": {"r²SCAN+rVV10": 1.58, "HSE06-D3(BJ)": 2.01}, "band_edges_from_the_vacuum_eV": {"r²SCAN+rVV10": {"highest_filled": -5.35, "lowest_empty": -3.77}, "HSE06-D3(BJ)": {"highest_filled": -5.57, "lowest_empty": -3.55}}, "dipole_e_Å": -0.85}, {"state": "Sb₂ in the gas", "formula": "Sb₂", "bonded_neighbours_Å": {"Sb1": "Sb2 2.48", "Sb2": "Sb1 2.48"}, "loewdin_charges_e": {"Sb1": 0.05, "Sb2": 0.05, "mean of all atoms": 0.05}, "homo_lumo_gap_eV": {"r²SCAN+rVV10": 2.58, "HSE06-D3(BJ)": 3.0}}, {"state": "Sb₂ on the surface", "formula": "Ga₄₄Sb₂As₅₆H₂₄", "forms_relaxed_by_dft": 10, "bonded_neighbours_Å": {"Sb125": "As1 2.65, As7 2.65, Sb126 2.96", "Sb126": "As2 2.65, As8 2.65, Sb125 2.96"}, "loewdin_charges_e": {"Sb125": 0.23, "Sb126": 0.23, "mean of all atoms": 0.03}, "gap_eV": {"r²SCAN+rVV10": 1.6, "HSE06-D3(BJ)": 2.05}, "band_edges_from_the_vacuum_eV": {"r²SCAN+rVV10": {"highest_filled": -5.29, "lowest_empty": -3.68}, "HSE06-D3(BJ)": {"highest_filled": -5.51, "lowest_empty": -3.45}}, "dipole_e_Å": -0.72, "positions_Å": "As1 4.20 2.26 15.68; As2 7.95 2.27 15.68; As7 4.19 -2.26 15.66; As8 7.96 -2.28 15.66; Sb125 4.60 -0.01 16.99; Sb126 7.56 -0.01 16.98"}]}, "notes_on_the_results": {"doubts": ["With the molecule on it, the slab's own As1–As7 and As2–As8 parted, so the adsorption energy includes that opening."]}, "run_times": ["relaxations with the learned potential PET-MAD and D3(BJ), 2 runs (126 atoms): 131 to 220 s each on 8 vCPUs (Intel Xeon).", "r²SCAN+rVV10 relaxation in our DFT code, with the learned potential PET-MAD choosing the steps, 12 runs (124 to 126 atoms): 126 to 482 s each on 16 vCPUs (AMD EPYC, Intel Xeon).", "r²SCAN+rVV10 single point in our DFT code, with a search for lower electronic states, 12 runs (124 to 126 atoms): 220 to 1,280 s each on 16 vCPUs (AMD EPYC, AMD EPYC 9755, Intel Xeon, Intel Xeon 6975P-C).", "rev-vdW-DF2 single point in our DFT code, with a search for lower electronic states, 2 runs (124 to 126 atoms): 123 to 397 s each on 16 vCPUs (AMD EPYC, Intel Xeon).", "RPBE single point in our DFT code, with a search for lower electronic states, 2 runs (124 to 126 atoms): 115 to 149 s each on 16 vCPUs (AMD EPYC).", "HSE06-D3(BJ) single point in our DFT code, with a search for lower electronic states (124 atoms): 35 s on one H200.", "ωB97M-V single point in our DFT code, with a search for lower electronic states (124 atoms): 103 s on one H200.", "r²SCAN+rVV10 relaxation of a molecule in our DFT code, with the learned potential PET-MAD choosing the steps (2 atoms): 13 s on 8 vCPUs (AMD EPYC).", "r²SCAN+rVV10 single point of a molecule in our DFT code, with a search for lower electronic states (2 atoms): 21 s on 8 vCPUs (AMD EPYC).", "rev-vdW-DF2 single point of a molecule in our DFT code, with a search for lower electronic states (2 atoms): 13 s on 8 vCPUs (AMD EPYC).", "RPBE single point of a molecule in our DFT code, with a search for lower electronic states (2 atoms): 8 s on 8 vCPUs (AMD EPYC).", "HSE06-D3(BJ) single point of a molecule in our DFT code, with a search for lower electronic states (2 atoms): 14 s on 8 vCPUs (AMD EPYC).", "ωB97M-V single point of a molecule in our DFT code, with a search for lower electronic states (2 atoms): 98 s on 8 vCPUs (AMD EPYC).", "HSE06-D3(BJ) single point in our DFT code, with a search for lower electronic states (126 atoms): 44 s on one H100.", "ωB97M-V single point in our DFT code, with a search for lower electronic states (126 atoms): 105 s on one H100."]}